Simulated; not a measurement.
{"formula": "Ag5Al2F12", "space_group": "C2/m", "property": "refractive index and optical absorption", "method": {"name": "r²SCAN by independent particles, moved to HSE06's gap, without excitons, local fields, phonons or spin–orbit coupling", "program": "dft", "known_error": "We have no test on magnets, and in our tests on 54 other crystals with direct gaps over 1.2 eV, it missed the refractive index measured below the gap by 3% on average."}, "notes": ["The onsets share the error of HSE06's gap. We have no test on such magnets, and in our tests on 44 magnetic insulators of 3d metals HSE06 missed the measured gap by 0.7 eV on average.", "The remaining notes are on the crystal's structure and ground state.", "r²SCAN can choose the wrong magnetic order, or give one to a crystal that really has none."], "caution": "Some of these results are doubtful; see the notes after them.", "structure": {"cell": {"a": 12.881, "b": 5.748, "c": 7.482, "beta": 108.1}, "sites": [["Ag", "2a", 0, 0, 0], ["Ag", "4i", 0.2907, 0, 0.1135], ["Ag", "4i", 0.2994, 0, 0.6808], ["Al", "4h", 0, 0.2493, 0.5], ["F", "4i", 0.0054, 0, 0.66], ["F", "4i", 0.495, 0, 0.3368], ["F", "8j", 0.132, 0.2405, 0.0616], ["F", "8j", 0.1426, 0.2568, 0.5642]], "relaxed_in": "r²SCAN", "starting_structure": "a calculated one from the Alexandria database"}, "values": {"refractive_index_at_long_wavelengths": 1.79, "electronic_permittivity": 3.22, "refractive_index_at_589_nm": 2.28, "refractive_index_at_589_nm_by_polarisation": {"nearly perpendicular to the ac plane": 2.68, "at 6° from c": 1.82, "nearly perpendicular to the bc plane": 2.34}, "birefringence_at_long_wavelengths": 0.254, "birefringence_at_589_nm": 0.866, "abbe_number": null, "onset_of_direct_absorption_at_1_per_μm_eV": 2.07, "onset_above_band_gap_eV": 0.05, "onset_of_direct_absorption_at_10_per_μm_eV": 2.07, "direct_absorption_at_589_nm_per_μm": 23, "efficiency_of_an_ideal_solar_cell_0.5_μm_thick_by_direct_absorption_percent": 19.5}, "ground_state": {"method": "r²SCAN", "program": "dft", "energy_above_hull_meV_per_atom": 66, "magnetic_order": "antiferromagnetic"}, "notes_on_the_results": {"notes": ["Every transition is moved up by 1.32 eV, which makes the least direct gap 2.07 eV, as in HSE06. The band gap in HSE06 is 2.02 eV, and without phonons nothing is absorbed between the two.", "The transition across r²SCAN's least direct gap is weak: its Kane energy 2|p|²/m is 0.02 eV, as a mean over polarisations. No transition at that point up to 3.0 eV higher has a mean Kane energy of 1 eV. But absorption is strong just above that gap, so the transition across the least direct gap doesn't describe the edge.", "Some polarisation reaches 1 per μm at 2.07 eV, and at 2.25 eV all of them do, a spread of 0.18 eV. The first polarisation lies along b and the last at 44° from a, 86° apart. In between, the strongest absorption falls back to 0.45 per μm, at 2.21 eV.", "Up to 9 eV, the mean ε₂, smoothed, has peaks of 3.7 at 2.5 eV and 0.82 at 6.3 eV.", "Light of 589 nm lies above the direct gap, so the index there is the real part of a complex one, which we haven't tested and which can change fast with the wavelength. The mean index doesn't rise from 656 nm to 486, where it is 2.14 and 1.74, so it has no Abbe number.", "The mean indices, the absorption, its onsets and the efficiency are from n and k averaged over the three principal polarisations, whose permittivities are the eigenvalues of the complex tensor. The electronic permittivity is the mean of those eigenvalues in the static limit, and so needn't be the mean index squared. At 589 nm the three polarisations have indices of 1.83, 2.31 and 2.70, and coefficients 4πk/λ of 1.2, 8.2 and 59 per μm. The principal polarisations aren't all linear here, so their indices differ from those of linear ones, which give the birefringence. The onsets that are given for single polarisations are for linear ones, which needn't be these. Where the polarisations differ much, a real film or powder can be far from their mean, depending on its grains' size and orientation. Strong transitions at lower photon energies push at least one polarisation's ε₁ near or below zero there. Local fields and those transitions' lifetimes would move and weaken that resonance, so the values at this wavelength are only rough.", "Sunlight (AM1.5G) offers 14.2 mA/cm² above the band gap of 2.02 eV, of which a film 500 nm thick on a mirror, with no reflection at its front, absorbs 12.4. With only the radiative loss of a perfect absorber with that gap, a film's efficiency would be 19.5%. That is as uncertain as the absorption near the edge.", "The shift exceeds the gap that it corrects, so the strength of the absorption near the edge is uncertain. Where that absorption is strong, the index is uncertain too, even at long wavelengths. In a magnet one shift for all transitions is crude, and those within an ion's own shell, which colour many such crystals, are missing.", "The remaining notes are on the crystal's structure and ground state.", "Without a U, the gap in r²SCAN of a compound with moments on an open d shell can be several times too narrow."]}, "run_times": {"this_property": ["HSE06 single point with band energies (38 atoms, 18 k-points, bands at 7 k-points, spin-polarised): 1.9 min on 32 vCPUs (AMD EPYC).", "r²SCAN single point with independent-particle optics, 2 runs (38 atoms, 90 k-points, spin-polarised): 94 s (1 k-point for the optics, 49 empty bands) and 61 min (113 empty bands) on 16 vCPUs (AMD EPYC).", "Together these used 18 vCPU-hours."]}}